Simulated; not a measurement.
{"formula": "BiPtTe", "space_group": "P2_13", "property": "plasma frequency and Fermi velocity", "method": {"name": "r²SCAN+rVV10", "program": "The DFT code and BoltzTraP2 26.3.1", "known_error": "In our tests on 28 metals, its plasma frequencies missed the measured ones by 13% in the median and were mostly too high, most of all in the magnets Fe and FeSn, at 1.7 and 2.6 times the measured."}, "notes": ["BoltzTraP2 interpolated the bands from 121 irreducible k-points. The sums over the Fermi surface are at 300 K, without spin–orbit coupling. The plasma frequency is Drude's, unscreened. All electrons are taken to have one mean free path λ, which isn't calculated. Correlations that make electrons heavier are left out."], "structure": {"cell": {"a": 6.69}, "sites": [["Bi", "4a", 0.3688, 0.3688, 0.3688], ["Pt", "4a", 0.0043, 0.0043, 0.0043], ["Te", "4a", 0.6268, 0.6268, 0.6268]], "relaxed_in": "r²SCAN+rVV10", "starting_structure": "a calculated one from the Materials Project"}, "values": {"plasma_frequency_eV": 3.91, "rms_fermi_velocity_1e5_m_per_s": 5.74, "resistivity_times_mean_free_path_1e-16_ohm_m2": 19.5}, "ground_state": {"method": "r²SCAN+rVV10", "program": "dft", "energy_above_hull_meV_per_atom": 0, "magnetic_order": "none"}, "notes_on_the_results": {"notes": ["On their own k-mesh, these sums have 0.44 states per eV and atom at the Fermi level.", "The remaining notes are on the crystal's structure and ground state.", "An estimate puts this formula's other structure higher. It rests on a stored DFT result in the DFT code's r²SCAN, shifted by a fit to the scale of the DFT code's r²SCAN+rVV10. Only the shift depends on a structure that a learned potential relaxed."]}, "run_times": {"this_property": ["r²SCAN+rVV10 single point with band energies, 5 runs (12 atoms, 250 k-points): from 9 s (bands at 22 k-points) to 42 s (bands at 320 k-points) on 16 vCPUs (AMD EPYC), summing to 2.2 min.", "BoltzTraP2, band interpolation and Boltzmann transport, 3 runs (12 atoms, 4 bands): from 2 s (22 irreducible k-points) to 3 s (121 irreducible k-points) on 4 vCPUs (Intel Xeon), summing to 8 s.", "Together these used 36 vCPU-minutes."]}}